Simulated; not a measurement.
{"formula": "Ba2Mg3Si4", "space_group": "C2/m", "property": "Seebeck coefficient against doping and temperature", "of": {"carriers": "electrons"}, "method": {"name": "Boltzmann equation at a constant relaxation time, on HSE06's bands with spin–orbit coupling, as our own script fitted them to its levels and r²SCAN's", "program": "The DFT code and BoltzTraP2 26.3.1", "known_error": "In our tests on five undoped semimetals at 300 K, it had the wrong sign in two, and missed the measured coefficients by 8 to 79 μV/K, while it gave another, Fe₂VAl, a false gap of about 1 eV. In later tests with the DFT code on ScAs and WSi₂, whose bands overlap by over 1 eV, it had the right signs, and missed their small coefficients by up to 7 μV/K. Our only test on a doped crystal whose bands overlap by over 0.1 eV in r²SCAN was Cu₃SbSe₄, which is really a semiconductor, and there it missed measured coefficients by up to 370 μV/K."}, "notes": ["BoltzTraP2 interpolated the bands from 743 k-points that symmetry leaves distinct, and misses further points near the edges by about 11 meV.", "Each mass is that of one parabolic band with as many electrons and the same conductivity or Seebeck coefficient. Those are of the electrons alone, and count the undoped crystal's own among them.", "The values without an axis are for grains of all orientations side by side. In so low a symmetry the axes are the conductivity's principal ones, which are found anew at each doping and temperature.", "While one sign of carrier conducts, the coefficient depends on how the relaxation time changes with energy, and not on its length. The second set of values has scattering in proportion to the density of states, which in doped crystals missed measurements by more, nearly always falling short, and sometimes had the wrong sign. Among undoped semimetals it had the measured sign in CoSi, NbP, NbAs, TaAs and ScAs, but on r²SCAN's bands not in Fe₂VAl.", "Doping only moves the Fermi level in the static crystal's bands, which is crude at 10²¹ per cm³. Phonon drag and polarons are left out, and whether the crystal can be so doped or so heated isn't calculated."], "caution": "Some of these results are doubtful; see the notes after them.", "structure": {"cell": {"a": 12.092, "b": 4.627, "c": 15.677, "beta": 94.86}, "sites": [["Ba", "4i", 0.0595, 0, 0.3654], ["Ba", "4i", 0.1585, 0, 0.0898], ["Mg", "4i", 0.1042, 0, 0.8448], ["Mg", "4i", 0.2192, 0, 0.5688], ["Mg", "4i", 0.3388, 0, 0.2948], ["Si", "4i", 0.2787, 0, 0.7455], ["Si", "4i", 0.401, 0, 0.4702], ["Si", "4i", 0.4407, 0, 0.0576], ["Si", "4i", 0.4754, 0, 0.7954]], "relaxed_in": "r²SCAN", "starting_structure": "a calculated one from the Materials Project"}, "values": {"net_doping_per_cm3": [1e+18, 1e+19, 1e+20, 1e+21], "seebeck_coefficient_microvolt_per_K": {"300 K": [-1, -2, -10, -41], "600 K": [-13, -13, -21, -53], "900 K": [-17, -17, -23, -53]}, "seebeck_coefficient_with_scattering_by_density_of_states_microvolt_per_K": {"300 K": [15, 14, 12, 15], "600 K": [21, 21, 21, 14], "900 K": [26, 26, 26, 15]}, "seebeck_coefficient_by_axis_microvolt_per_K": {"best conducting": {"300 K": [21, 20, 13, -59], "600 K": [28, 27, 21, -83], "900 K": [37, 37, 32, -95]}, "second": {"300 K": [2, 1, -43, -26], "600 K": [-80, -80, -86, -29], "900 K": [-97, -97, -100, -15]}, "third": {"300 K": [-36, -36, -4, -21], "600 K": [-2, -2, -6, -27], "900 K": [-10, -10, -12, -28]}}, "conductivity_over_relaxation_time_1e18_per_ohm_m_s": {"300 K": [37, 37, 37, 63], "600 K": [42, 42, 43, 61], "900 K": [48, 48, 49, 61]}, "conductivity_over_relaxation_time_by_axis_1e18_per_ohm_m_s": {"best conducting": {"300 K": [45, 45, 43, 90], "600 K": [52, 52, 51, 85], "900 K": [61, 61, 60, 82]}, "second": {"300 K": [33, 33, 35, 52], "600 K": [38, 38, 41, 54], "900 K": [44, 45, 47, 58]}, "third": {"300 K": [32, 32, 33, 45], "600 K": [37, 37, 37, 43], "900 K": [39, 39, 39, 43]}}, "undoped_seebeck_coefficient_microvolt_per_K": {"300 K": -1, "600 K": -13, "900 K": -17}, "undoped_seebeck_coefficient_with_scattering_by_density_of_states_microvolt_per_K": {"300 K": 15, "600 K": 21, "900 K": 26}, "undoped_seebeck_coefficient_by_axis_microvolt_per_K": {"best conducting": {"300 K": 21, "600 K": 28, "900 K": 37}, "second": {"300 K": 2, "600 K": -80, "900 K": -97}, "third": {"300 K": -36, "600 K": -2, "900 K": -10}}, "undoped_conductivity_over_relaxation_time_1e18_per_ohm_m_s": {"300 K": 37, "600 K": 42, "900 K": 48}, "undoped_conductivity_over_relaxation_time_by_axis_1e18_per_ohm_m_s": {"best conducting": {"300 K": 45, "600 K": 52, "900 K": 61}, "second": {"300 K": 33, "600 K": 38, "900 K": 44}, "third": {"300 K": 32, "600 K": 37, "900 K": 39}}, "undoped_carriers_of_each_sign_per_cm3": {"300 K": 1.6e+20, "600 K": 2.5e+20, "900 K": 3.7e+20}, "fermi_level_above_the_conduction_band_bottom_eV": {"300 K": [0.09, 0.09, 0.11, 0.23], "600 K": [0.08, 0.08, 0.1, 0.21], "900 K": [0.07, 0.07, 0.08, 0.19]}, "conductivity_mass_in_electron_masses": {"300 K": [0.29, 0.29, 0.31, 0.48], "600 K": [0.39, 0.39, 0.4, 0.55], "900 K": [0.51, 0.51, 0.52, 0.64]}, "seebeck_mass_in_electron_masses": {"300 K": [1.1, 1.1, 1.2, 1.7], "600 K": [1.3, 1.4, 1.4, 1.5], "900 K": [1.4, 1.4, 1.4, 1.4]}, "highest_power_factor_over_relaxation_time_1e10_W_per_m_K2_s": {"300 K": 10, "600 K": 17, "900 K": 17}, "doping_at_that_power_factor_per_cm3": {"300 K": 1e+21, "600 K": 1e+21, "900 K": 1e+21}, "seebeck_coefficient_at_that_power_factor_microvolt_per_K": {"300 K": -41, "600 K": -53, "900 K": -53}, "overlap_of_these_bands_eV": 0.29}, "ground_state": {"method": "r²SCAN", "program": "dft", "energy_above_hull_meV_per_atom": 0, "magnetic_order": "none"}, "notes_on_the_results": {"notes": ["The bands are r²SCAN's, corrected by a fit to HSE06's own levels at 48 k-points. Near the edges the fit misses a point that is left out of it by about 17 meV, on average.", "The bands have an overlap of 0.29 eV, against an overlap of 0.33 eV in r²SCAN with spin–orbit coupling. A narrow gap or an overlap can change much with the method, and these results with it.", "Within 0.3 eV of their bottom, the conduction bands have minima at a point near k = (0.95, 0.14, −0.33) (4 valleys), at the zone-boundary point k = (0, 0, 0.5) (one valley, 0.01 eV higher), at a point near k = (0.57, 0, −0.46) (2 valleys, 0.02 eV higher), at a point near k = (1, 0.12, −0.5) (2 valleys, 0.08 eV higher) and further off at other points. Here k is in the reciprocal axes of the conventional cell. Near the valence band's top the fit misses one of HSE06's own levels by 30 meV. Valleys with a barrier of under 15 meV between them count as one.", "If the real crystal has a gap, even HSE06 may leave it too narrow or closed, since the structure was relaxed without one, which can move the bonds that set it.", "The undoped crystal's own electrons and holes change the coefficient by 10 μV/K or more up to 10²¹ per cm³ at 300 K, up to 10²¹ at 600 K and up to 10²¹ at 900 K, and the second set's often at heavier doping and lower temperature too. Those values hang on the overlap, and on giving electrons and holes the same relaxation time.", "The undoped values hang on the overlap, and the coefficient above all on the assumption that electrons and holes have the same relaxation time. At 300, 600 and 900 K the two sets disagree even in its sign, so the bands alone don't settle it.", "The highest power factor is sought among the dopings of 10¹⁷ to 10²¹ per cm³ that give the coefficient the carriers' own sign, and leave the Fermi level within 0.5 eV of the overlap. At 300, 600 and 900 K it is still rising at one of those limits. At 300, 600 and 900 K its coefficient is under 100 μV/K in size, so the carriers' own conduction of heat would leave a poor thermoelectric."]}, "run_times": {"this_property": ["r²SCAN+SOC single point with band energies, 14 runs (18 atoms, 120 k-points): from 26 s (bands at 6 k-points) to 2.5 min (bands at 87 k-points) on 16 vCPUs (AMD EPYC), summing to 18 min.", "Gaussian-process model of a hybrid's correction to the bands, 4 runs: 4 to 6 s each on 4 vCPUs, summing to 20 s.", "HSE06+SOC single point with band energies, 3 runs (18 atoms, 12 k-points, light settings): from 15 min (bands at 12 k-points) to 24 min (bands at 18 k-points) on 32 vCPUs (AMD EPYC), summing to 54 min.", "BoltzTraP2, band interpolation and Boltzmann transport (18 atoms, 12 bands, 743 irreducible k-points): 17 s on 4 vCPUs (Intel Xeon).", "BoltzTraP2, band interpolation and search for valleys (18 atoms, 12 bands, 743 irreducible k-points): 14 s on 4 vCPUs (Intel Xeon).", "Together these used 34 vCPU-hours."]}}